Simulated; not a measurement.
{"formula": "Ca3Sc2Bi4", "space_group": "C2/m", "property": "band gap", "method": {"name": "HSE06, without phonons or spin–orbit coupling, but for the values that name the coupling", "program": "dft", "known_error": "In our tests HSE06 closed several narrow gaps, of up to 0.3 eV, and an optical one of 0.75 eV. A zero can also be false where the real crystal has a lower symmetry."}, "values": {"band_gap_eV": 0.0, "band_gap_with_spin_orbit_eV": 0.0}, "structure": {"cell": {"a": 14.603, "b": 4.839, "c": 10.233, "beta": 130.46}, "sites": [["Ca", "2a", 0, 0, 0], ["Ca", "4i", 0.3516, 0, 0.2665], ["Sc", "4i", 0.3591, 0, 0.6827], ["Bi", "4i", 0.0855, 0, 0.4137], ["Bi", "4i", 0.3401, 0, 0.9486]], "relaxed_in": "r²SCAN+rVV10", "starting_structure": "a calculated one from the Alexandria database"}, "ground_state": {"method": "r²SCAN+rVV10", "program": "dft", "energy_above_hull_meV_per_atom": 113, "band_gap_eV": 0.0, "band_gap_with_spin_orbit_eV": 0.0, "magnetic_order": "none"}, "notes_on_the_results": {"notes": ["The valence and conduction bands overlap, by at least 0.29 eV.", "When HSE06 is made self-consistent with spin–orbit coupling, any gap is still under 0.05 eV."]}, "run_times": {"this_property": ["HSE06 single point with band energies (9 atoms, 72 k-points, bands at 6 k-points): 28 s on 16 vCPUs (AMD EPYC).", "HSE06+SOC single point with band energies (9 atoms, 72 k-points, bands at 2 k-points): 7.8 min on 32 vCPUs (Intel Xeon).", "Together these used 4.3 vCPU-hours."]}}